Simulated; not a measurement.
{"formula": "AgZnPO4", "space_group": "P2_1", "property": "point defect", "of": {"defect": "Mn on Zn's site", "site": ["Zn", "2a", 0.0555, 0.6927, 0.6689]}, "method": {"name": "DD-RSH-CAM supercell at one k-point, with the atoms held where r²SCAN left them after a search in PBEsol, and corrected for its size", "program": "VASP 6.6.1, with our DFT code for the band gap and the permittivities, and pydefect 0.10.1 for the correction", "known_error": "Only four levels of V to Ni in semiconductors were checked, which were 0.5 eV from measured ones on average and up to 1.2."}, "notes": ["Only the nearest neighbours are listed, so longer bonds may be left out.", "The remaining notes are on the crystal's structure and ground state.", "r²SCAN puts Cu's and Ag's filled d levels too high, so such a compound's gap is typically 0.8 to 1.5 eV too narrow, and can close."], "caution": "Some of these results are doubtful; see the notes after them.", "values": {"host_band_gap_eV": 6.18, "stable_charges": [2, 1, 0], "further_charges_may_be_stable": true, "transition_levels": [{"charges": "+2/+1", "above_valence_band_eV": 0.52, "below_conduction_band_eV": 5.66}, {"charges": "+1/0", "above_valence_band_eV": 1.54, "below_conduction_band_eV": 4.64}]}, "structure": {"cell": {"a": 5.009, "b": 8.322, "c": 8.889, "beta": 90.42}, "sites": [["Ag", "2a", 0.0392, 0, -0.0018], ["Ag", "2a", 0.459, 0.0055, 0.5073], ["Zn", "2a", 0.0555, 0.6927, 0.6689], ["Zn", "2a", 0.4785, 0.6879, 0.171], ["P", "2a", 0.0211, 0.3098, 0.6652], ["P", "2a", 0.4368, 0.2979, 0.1655], ["O", "2a", 0.1574, 0.7789, 0.474], ["O", "2a", 0.1641, 0.8195, 0.1967], ["O", "2a", 0.1734, 0.4703, 0.6519], ["O", "2a", 0.2301, 0.1745, 0.6821], ["O", "2a", 0.2565, 0.798, 0.8266], ["O", "2a", 0.3243, 0.2101, 0.3039], ["O", "2a", 0.3289, 0.4717, 0.163], ["O", "2a", 0.3403, 0.2139, 0.0199]], "relaxed_in": "r²SCAN", "starting_structure": "a calculated one from the Alexandria database"}, "ground_state": {"method": "r²SCAN", "program": "our DFT code", "energy_above_hull_meV_per_atom": 9, "magnetic_order": "none"}, "notes_on_the_results": {"notes": ["Charges from +3 to −1 were calculated, in a supercell of 56 atoms whose images lie 9.7 Å apart. There, at one mean-value k-point, away from Γ, VASP relaxed 32 defect structures with PBEsol, and then, with r²SCAN, the best at each charge that the defect held. A relaxation stops, often at its first step in the second functional, once it is predicted to gain under 4 meV more in the first or 8 meV in the second, and that gain is counted. One that runs out of steps may have up to 50 meV left. The size correction (after Kumagai and Oba) uses a static permittivity of 8.0 to 8.6 by axis. Of two sites it is on the one that is lowest at a charge of +3, by 0.04 eV in PBEsol. Its other charges were started only there, and on another site its levels may differ.", "VASP then ran DD-RSH-CAM on seven of the defect's structures and on the perfect cell, with the atoms held. Those are the states that were stable in r²SCAN or might become so, with any other spin that lay lowest in PBEsol but that neither of the two could hold, and the hybrid hasn't tested any other charge. The valence-band top is the perfect cell's highest level, moved by r²SCAN's step from its k-point to the true top, and the gap of 6.2 eV is DD-RSH-CAM's by our DFT code. DD-RSH-CAM's share of exact exchange falls from 100% at short range to 32% at long range, which is the inverse of the crystal's electronic permittivity, and is half way between at 0.3 Å.", "As the Fermi level rises through the gap, the defect's charge goes from +2 to +1, then 0. (+2/+1) lies 0.52 eV above the valence-band top and 5.66 eV below the conduction-band bottom. (+1/0) lies 1.54 eV above the valence-band top and 4.64 eV below the conduction-band bottom. No negative state was found to be stable in the gap.", "Counting from the valence-band top, the study from r²SCAN's energies, in HSE06's gap of 3.9 eV, has (+1/0) at 1.16 eV. That puts (+1/0) 2.74 eV below HSE06's conduction-band bottom.", "At a charge of +2, with three unpaired electrons and 78% of the atoms' spin on one Mn, it has 4 O at 1.87 to 1.92 Å, where Zn had 4 O at 1.94 Å, and lies 0.3 Å off the site. At a charge of +1, with four unpaired electrons and 96% of the atoms' spin on one Mn, it has 4 O at 1.87 to 1.98 Å, where Zn had 4 O at 1.94 Å, and lies 0.3 Å off the site. At a charge of 0, with five unpaired electrons and 98% of the atoms' spin on one Mn, it has 4 O at 2.02 Å, where Zn had 4 O at 1.94 Å.", "At a charge of +3 the run of a structure that isn't among the stable ones in r²SCAN didn't finish soundly, and is left out.", "At a charge of +2, DD-RSH-CAM leaves a force of 2.1 eV/Å, net of any in the perfect cell, on an atom, so that state might gain up to some tenths of an eV by relaxing.", "Where Mn has a partly filled d or f shell, its levels are less sure, since its structures and spins come from semilocal functionals, and a hybrid too can misplace such a shell. At a charge of +3 a state with two unpaired electrons lay lowest in PBEsol, but had some of its charge in a band. So the one that was kept, with no unpaired electrons, may be an excited state, and that charge more stable than it seems.", "In the study in r²SCAN, the last hole at a charge of +2 and +1 is bound hardly more deeply, if at all, than one that traps itself in the perfect crystal, which gains 1.08 eV with its self-interaction avoided. So it may belong or pass to the host, and those charges may not be stable. In our tests on nine oxides of Zn, Cd or main-group metals, DD-RSH-CAM's gap was always wider than the measured one, by 0.7 eV on average. So this gap may be too wide, and levels may lie nearer one edge or both than is given.", "The remaining notes are on the crystal's structure and ground state.", "The crystal lies 9 meV per atom above another structure of this formula, a measured one (COD 2228075) in space group P2_1/c."]}, "run_times": {"this_property": ["Our DFT code, r²SCAN DFPT permittivity and Born charges with their ground state (28 atoms, 54 k-points, further k-points of its own for the field's response): 1.9 min on 16 vCPUs (Intel Xeon).", "Our DFT code, RPA@r²SCAN dielectric matrix at one q-point with its ground state (28 atoms, 2 k-points, 1,546 empty bands, 150 eV screening cutoff): 1.8 min on 16 vCPUs (Intel Xeon).", "Our DFT code, DD-RSH-CAM single point (28 atoms, 45 k-points): 5.7 min on 16 vCPUs (Intel Xeon).", "Our DFT code, DD-RSH-CAM's screened stand-in single point with band energies (28 atoms, 45 k-points, bands at 4 k-points): 6.3 min on 16 vCPUs (Intel Xeon).", "Our DFT code, r²SCAN single point (28 atoms, 24 k-points): 37 s on 4 vCPUs (Intel Xeon).", "Our DFT code, HSE06 single point with band energies (28 atoms, 45 k-points, bands at 4 k-points): 10 min on 16 vCPUs (Intel Xeon).", "Our DFT code, r²SCAN single point with band energies (28 atoms, 54 k-points, bands at 4 k-points): 16 s on 16 vCPUs (Intel Xeon).", "Our DFT code, r²SCAN DFPT Γ-point phonons, permittivity and Born charges with their ground state (28 atoms, 54 k-points, further k-points of its own for the field's response): 5.4 min on 16 vCPUs (Intel Xeon).", "pydefect, finite-size charge corrections, 37 runs: 2 to 3 s each on 4 vCPUs, summing to 85 s.", "Its runs, timed or not, include those on the perfect crystal, and the semilocal search for the defect's structures."]}}